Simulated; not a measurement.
{"formula": "DySBr", "space_group": "Pmmn", "property": "dielectric response", "method": {"name": "r²SCAN perturbation theory for the field, and r²SCAN+rVV10 finite displacements for the vibrations, at 0 K", "program": "our DFT code", "known_error": "In our tests against measurements, in r²SCAN, electronic permittivities of main-group and closed-shell compounds were typically 4% too high (65 crystals), and static ones under 20 were 4% off (85, mostly measured at room temperature), but no tested crystal had 4f in the core without being an oxide."}, "notes": ["The indices and the reflectance, at normal incidence, hold well below the gap and above the vibrations, and the polarisability is by Clausius and Mossotti's relation. A single permittivity is a mean over directions, and the single index and the reflectance follow from the mean electronic permittivity. The principal indices are listed lowest first, and the birefringence is their spread.", "Tensors have x along a and y in the plane of a and b, and a Born tensor is that of the atom at its site's listed position, with a row for each direction of the field.", "The listed frequencies are harmonic, at Γ and transverse, with each degenerate set given once. Stability away from Γ wasn't calculated.", "The remaining notes are on the crystal's structure and ground state.", "Dy is calculated as trivalent, with its 4f electrons held in the core, so their moment and levels are left out. Its PAW file is pslibrary's, regenerated with an added f projector that was set by agreement with VASP.", "The gap in r²SCAN+rVV10 is usually too narrow, but the 4f levels that are left out, above all Pr's and Tb's, can really lie inside a wide gap, and make the real one narrower still."], "structure": {"origin_choice": 2, "cell": {"a": 4.049, "b": 5.351, "c": 7.995}, "sites": [["Dy", "2a", 0.25, 0.25, 0.1414], ["S", "2b", 0.25, 0.75, 0.0886], ["Br", "2b", 0.25, 0.75, 0.6163]], "relaxed_in": "r²SCAN+rVV10", "starting_structure": "a calculated one from the Materials Project"}, "values": {"static_permittivity": 10.0, "electronic_permittivity": 4.39, "ionic_permittivity": 5.65, "refractive_index": 2.09, "principal_refractive_indices": [1.935, 2.15, 2.189], "birefringence": 0.254, "reflectance_below_the_gap": 0.125, "electronic_polarisability_Å3_per_formula_unit": 11.0, "static_permittivity_tensor": [[11.8, 0, 0], [0, 12.9, 0], [0, 0, 5.43]], "electronic_permittivity_tensor": [[4.62, 0, 0], [0, 4.79, 0], [0, 0, 3.74]], "born_charges_e": [{"site": "Dy", "mean": 3.68, "tensor": [[4.21, 0, 0], [0, 4.16, 0], [0, 0, 2.69]]}, {"site": "S", "mean": -2.42, "tensor": [[-2.32, 0, 0], [0, -3.59, 0], [0, 0, -1.34]]}, {"site": "Br", "mean": -1.27, "tensor": [[-1.89, 0, 0], [0, -0.56, 0], [0, 0, -1.35]]}], "infrared_active_frequencies_cm-1": [45, 127, 163, 192, 243, 250], "permittivity_that_each_adds": [1.09, 1.31, 0.33, 1.08, 1.6, 0.23], "other_optical_frequencies_cm-1": [64, 70, 76, 86, 136, 188, 224, 225, 311], "highest_polar_longitudinal_frequency_cm-1": 345}, "ground_state": {"method": "r²SCAN+rVV10", "program": "our DFT code", "energy_above_hull_meV_per_atom": 0, "magnetic_order_without_4f_moments": "none"}, "notes_on_the_results": {"notes": ["Light that passes straight through the layers has indices of 2.150 and 2.189, which differ by 0.039.", "For a field straight across the layers the static permittivity is 5.43. Of the 5.65 that the ions add to the mean permittivity, 1.60 comes from the vibration at 243 cm⁻¹ (kinetic energy 85% S and 15% Dy), 1.31 from that at 127 cm⁻¹ (69% Br and 31% Dy) and 1.09 from that at 45 cm⁻¹ (71% Br and 26% Dy). The polar vibrations' mean frequency, weighted by what each adds and taken over inverse squares, is 91 cm⁻¹.", "The lowest optical vibration's kinetic energy is 71% Br and 26% Dy, and the highest one's 97% S.", "The structure's symmetry forbids piezoelectricity."]}, "run_times": {"this_property": ["Our DFT code, r²SCAN+rVV10 finite-difference Γ-point phonons with their ground state (6 atoms, 48 k-points): 93 s on 16 vCPUs (AMD EPYC).", "Our DFT code, r²SCAN DFPT permittivity and Born charges with their ground state (6 atoms, 48 k-points, 192-point k-mesh for the field's response in a reduced basis, 576-point k-mesh for the sum of the electric susceptibility): 88 s on 4 vCPUs (AMD EPYC).", "Together these used 31 vCPU-minutes."]}}